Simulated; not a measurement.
{"formula": "BaZn2", "space_group": "C2/c", "property": "plasma frequency and Fermi velocity", "method": {"name": "r²SCAN", "program": "The DFT code and BoltzTraP2 26.3.1", "known_error": "In our tests on 28 metals, its plasma frequencies missed the measured ones by 13% in the median and were mostly too high, most of all in the magnets Fe and FeSn, at 1.7 and 2.6 times the measured."}, "notes": ["BoltzTraP2 interpolated the bands from 2714 irreducible k-points. The sums over the Fermi surface are at 300 K, without spin–orbit coupling. The plasma frequency is Drude's, unscreened. All electrons are taken to have one mean free path λ, which isn't calculated. Correlations that make electrons heavier are left out."], "structure": {"cell": {"a": 9.52, "b": 7.549, "c": 5.049, "beta": 121.59}, "sites": [["Ba", "4e", 0, 0.1859, 0.25], ["Zn", "8f", 0.1665, 0.4046, 0.9159]], "relaxed_in": "r²SCAN", "starting_structure": "a calculated one from the Materials Project"}, "values": {"plasma_frequency_eV": 3.52, "rms_fermi_velocity_1e5_m_per_s": 4.8, "resistivity_times_mean_free_path_1e-16_ohm_m2": 22.0, "lowest_plasma_frequency_eV": 3.27, "highest_plasma_frequency_eV": 3.9, "resistivity_times_mean_free_path_along_best_axis_1e-16_ohm_m2": 18.3, "resistivity_times_mean_free_path_along_worst_axis_1e-16_ohm_m2": 26.3}, "ground_state": {"method": "r²SCAN", "program": "dft", "energy_above_hull_meV_per_atom": 25, "magnetic_order": "none"}, "notes_on_the_results": {"notes": ["The plasma frequency is 3.90 eV along c, 3.35 normal to the bc plane and 3.27 along b, with a root mean square of 3.52.", "The resistivity times λ is 18.3 × 10⁻¹⁶ Ω m² along c, 22.9 normal to the bc plane and 26.3 along b, with a harmonic mean of 22.0.", "The remaining notes are on the crystal's structure and ground state.", "The crystal's structure is within 0.1 Å of space group Imma."]}, "run_times": {"this_property": ["r²SCAN single point with band energies (6 atoms, 288 k-points, bands at 143 k-points): 11 s on 4 vCPUs (AMD EPYC).", "r²SCAN single point with band energies, 6 runs (6 atoms, 288 k-points): from 7 s (bands at 320 k-points) to 44 s (bands at 2,714 k-points) on 16 vCPUs (AMD EPYC), summing to 97 s.", "BoltzTraP2, band interpolation and Boltzmann transport, 4 runs (6 atoms, 4 bands): from 5 s (143 irreducible k-points) to 40 s (2,714 irreducible k-points) on 4 vCPUs (AMD EPYC), summing to 60 s.", "Together these used 31 vCPU-minutes."]}}